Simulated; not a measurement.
{"formula": "GeO2", "space_group": "P3_121", "property": "relaxed structure and formation energy", "method": {"name": "r²SCAN", "program": "dft", "known_error": "On oxides and halides in our tests, it missed measured formation enthalpies by 0.07 eV per atom and volumes by 1% on average. Its competing phases and elements may have used one too. Put on one zero, their energies agreed within 0.13 meV per atom in nine of ten, but about one magnetic run in fifty ended in another state."}, "notes": ["A learned potential took the relaxation's first steps, and DFT finished it. No distortion of lower symmetry was looked for, except any that an order of spins or orbitals brings, so the crystal may be unstable against one.", "The hull is built from a list of measured and predicted phases of these elements, in the same method. Most of those were relaxed by a learned potential and then loosely by DFT, which in a few left the potential's cell as it was.", "The formation energy is relative to diamond Ge and O₂ molecules.", "A real form can lie above another if it is made at high pressure or temperature. DFT can also misrank two forms, as r²SCAN puts rutile above anatase, and hcp Co above bcc.", "The gap in r²SCAN is typically 20 to 30% too narrow, by our tests."], "structure": {"cell": {"a": 4.988, "c": 5.676}, "sites": [["Ge", "3a", 0.4511, 0, "1/3"], ["O", "6c", 0.093, 0.6969, 0.4233]], "relaxed_in": "r²SCAN", "before_relaxation": {"source": "a measured one from the Crystallography Open Database", "space_group": "P3_121", "cell": {"a": 4.989, "c": 5.653}, "sites": [["Ge", "3a", 0.4512, 0, "1/3"], ["O", "6c", 0.0952, 0.6978, 0.4238]]}}, "values": {"formation_energy_eV_per_atom": -1.76, "energy_above_hull_meV_per_atom": 58, "cohesive_energy_eV_per_atom": 4.95, "band_gap_eV": 4.22, "gap_is_direct": false, "least_direct_gap_eV": 4.28, "density_g_per_cm3": 4.26, "volume_Å3_per_atom": 13.59, "magnetic_order": "none", "dimensions_of_bonding": 3, "is_polar": false, "nearest_neighbours_Å": {"Ge–O": 1.74}, "neighbours": {"Ge": "4 O (2 at 1.74 and 2 at 1.75 Å) [GeO₄ tetrahedron, angles 106 to 113°]", "O": "2 Ge at 1.74 and 1.75 Å (130° apart)"}, "shortest_distances_of_other_pairs_Å": {"Ge–Ge": 3.16}, "lowest_mixture_of_other_formulas": [{"formula": "Ge7O16", "space_group": "P-43m", "share_of_atoms": 0.697, "formation_energy_eV_per_atom": -1.255, "structure_is_from": "the Materials Project"}, {"formula": "Ge2O3", "space_group": "R-3", "share_of_atoms": 0.303, "formation_energy_eV_per_atom": -1.557, "structure_is_from": "OQMD"}], "energy_above_that_mixture_meV_per_atom": -414}, "measured": ["Measured at 298 K: a = 4.989 Å and c = 5.653 Å (Lignie et al., Journal of Applied Crystallography, 2012; COD 2300365). The relaxed volume is 0.4% larger. In the measured cell, the relaxed fractional coordinates put every atom within 0.01 Å of its measured place.", "The measured enthalpy of formation is −1.916 eV per atom, at 298 K, by fluorine reaction calorimetry, taken here to be of the form with space group P3_121 (Gross et al., Transactions of the Faraday Society, 1966).", "The measured optical gap is about 5.8 eV, from a Tauc plot for direct transitions, at room temperature, by diffuse reflectance, on a polycrystal, taken here to be of the form with space group P3_121 (Karmakar et al., RSC Advances, 2026).", "The measured bulk modulus is 39.2 GPa, by x-ray diffraction under pressure, on a single crystal (Glinnemann et al., Zeitschrift für Kristallographie, 1992).", "The measured melting point is 1389 K (quoted by Finch and Clark, American Mineralogist, 1968).", "The measured highest Raman-active phonon that isn't an LO mode is 960 cm⁻¹, by Raman spectroscopy (Micoulaut et al., arXiv:cond-mat/0609730, 2006).", "The measured refractive index is 1.695, for visible light polarised in the basal plane, by polarising microscopy, on a single crystal (Finch and Clark, American Mineralogist, 1968).", "The measured elastic constants are C₁₁ = 68.1 GPa, C₁₂ = 25.1 GPa and C₆₆ = 21.5 GPa, at constant electric field, at room temperature, on a flux-grown single crystal (quoted by Armand et al., Crystals, 2014).", "The measured elastic constants are C₃₃ = 118.8 GPa and C₄₄ = 38.6 GPa, at room temperature, on a flux-grown single crystal (quoted by Armand et al., Crystals, 2014).", "The measured elastic constant C₁₃ is 32 GPa, at room temperature, on a hydrothermally grown crystal (quoted by Armand et al., Crystals, 2014).", "A measured enthalpy of formation is usually for about 298 K, and from the elements in their standard states. It includes zero-point motion and the heat that the compound and its elements take up from 0 K, which a calculated formation energy leaves out.", "Measured: band gap 6.6 eV (hexagonal, quartz type).", "Measured: cohesive energy 4.9094 eV per atom (hexagonal, 0 K).", "Measured: density 4.228 g/cm³ (α-quartz type, 298 K).", "Measured: density 4.28 g/cm³ (hexagonal quartz-like).", "Measured: density 4.228 g/cm³ (hexagonal, α-quartz type).", "Measured: formation enthalpy -551 kJ/mol (hexagonal, 298 K).", "Measured: formation enthalpy -550 kJ/mol (298 K, thermochemical tables).", "Measured: volume 13.53 Å³/atom (diffraction)."], "notes_on_the_results": {"notes": ["Through its 4 O, Ge shares corners with 4 Ge (Ge–O–Ge 130°).", "The crystal lies 58 meV per atom above another structure of this formula, one from the Materials Project in space group P4_2/mnm. That structure has a formation energy of −1.818 eV per atom and 9.3 Å³ per atom, and is listed with 6 atoms in its primitive cell. On its own mesh of k-points, that structure's gap is 2.5 eV in r²SCAN.", "The relaxed crystal is itself among the listed phases, one from the Materials Project, and the Materials Project or the COD lists a sample in its space group.", "No moments survive from a start with parallel spins.", "The band gap is indirect, from K to Γ. The least direct gap lies at Γ."]}, "run_times": {"relaxation_and_ground_state": ["r²SCAN single point, 2 runs (9 atoms): 9 s (100 k-points, spin-polarised) and 33 s (448 k-points) on 4 vCPUs.", "r²SCAN relaxation (9 atoms, 100 k-points, 6 steps): 11 s on 4 vCPUs (Intel Xeon Platinum 8375C).", "r²SCAN single point with band energies, 2 runs (9 atoms, 100 k-points): 4 s (bands at 18 k-points) and 7 s (bands at 75 k-points) on 4 vCPUs (AMD EPYC).", "Together these used 4.3 vCPU-minutes."]}}